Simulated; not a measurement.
{"formula": "Ba2GdInSe5", "space_group": "Cmc2_1", "property": "relaxed structure and ground state", "method": {"name": "revPBE", "program": "dft", "in_general": "The crystal is relaxed with density functional theory in a plane-wave PAW code, using revPBE, a GGA functional, with spin. DFT starts from a learned potential's guess (PET-MAD or PET-OMat) where that lies near the starting structure, and from the starting structure too where the guess goes far. A few collinear magnetic orders are tried wherever a moment survives, and the relaxation keeps the starting symmetry unless such an order lowers it. All this is at 0 K, for perfectly ordered crystals, without zero-point energy, spin–orbit coupling, a Hubbard U or long-range dispersion forces."}, "structure": {"cell": {"a": 4.359, "b": 19.511, "c": 13.629}, "sites": [["Ba", "4a", 0, 0.1186, 0], ["Ba", "4a", 0, 0.1298, 0.3639], ["Gd", "4a", 0, 0.2102, 0.6597], ["In", "4a", 0, 0.4434, 0.2441], ["Se", "4a", 0, 0.0513, 0.6315], ["Se", "4a", 0, 0.2913, 0.0191], ["Se", "4a", 0, 0.3122, 0.3091], ["Se", "4a", 0, 0.3539, 0.6783], ["Se", "4a", 0, 0.4971, 0.9119]], "relaxed_in": "revPBE", "starting_structure": "a measured one from the Crystallography Open Database", "before_relaxation": {"space_group": "Cmc2_1", "cell": {"a": 4.269, "b": 18.79, "c": 13.269}, "sites": [["Ba", "4a", 0, 0.1166, 0], ["Ba", "4a", 0, 0.1319, 0.3678], ["Gd", "4a", 0, 0.2109, 0.664], ["In", "4a", 0, 0.4485, 0.2447], ["Se", "4a", 0, 0.0491, 0.6321], ["Se", "4a", 0, 0.2909, 0.0217], ["Se", "4a", 0, 0.3138, 0.314], ["Se", "4a", 0, 0.3581, 0.6814], ["Se", "4a", 0, 0.495, 0.9157]]}}, "values": {"volume_Å3_per_atom": 32.2, "density_g_per_cm3": 5.4, "formation_energy_eV_per_atom": -1.608, "band_gap_eV": 1.26, "least_direct_gap_eV": 1.26, "magnetic_order": "antiferromagnetic", "net_spin_moment_μB_per_formula_unit": 0.0, "largest_atomic_spin_moment_μB": 6.89}, "measured": ["Measured at 153 K: a = 4.269 Å, b = 18.790 Å and c = 13.269 Å (Yin et al., Inorganic Chemistry, 2012; COD 4329521). The relaxed volume is 8.9% larger. In the measured cell, the relaxed fractional coordinates put every atom within 0.10 Å of its measured place."], "notes_on_the_results": {"notes": ["Relaxed Ba₂GdInSe₅: space group Cmc2_1, 18 atoms in the primitive cell, 32.20 Å³ per atom, 5.40 g/cm³", "Neighbours: Ba1 and Ba2 have 8 Se at 3.31 to 3.95 Å. Gd has 6 Se at 2.82 to 3.12 Å [GdSe₆ octahedron, uneven bonds, angles 84 to 97°]. In has 4 Se (1 at 2.56, 2 at 2.67 and 1 at 2.71 Å) [InSe₄, with angles of 98, 103, 110 and 120°]. Se1 has 2 In at 2.67 Å (110° apart), 1 Gd at 3.12 Å and 2 Ba at 3.77 and 3.95 Å. Se2 has 2 Gd at 2.90 Å (97° apart) and 3 Ba (1 at 3.38 and 2 at 3.40 Å). Se3 has 1 In at 2.71 Å, 2 Gd at 3.01 Å and 3 Ba (1 at 3.64 and 2 at 3.65 Å). Se4 has 1 Gd at 2.82 Å and 4 Ba (2 at 3.31 and 2 at 3.35 Å). Se5 has 1 In at 2.56 Å and 4 Ba (2 at 3.36 and 2 at 3.44 Å). The shortest Gd–In distance is 3.88 Å.", "Formation energy: −1.608 eV per atom, from bcc Ba (space group Im-3m), ferromagnetic hcp Gd (space group P6_3/mmc), tetragonal In (space group I4/mmm) and trigonal Se (space group P3_121).", "Magnetism: antiferromagnetic, with no net moment. Spins are opposed in all of the Gd–Gd pairs at 4.36 Å. The spins form (110) layers 1.8 to 2.5 Å apart, two up and two down. The moments within atomic spheres, whose radii are about 0.4 of each atom's shortest bond and so grow with it, are Gd ±6.89 μB.", "This is the lowest state found from seven collinear starts. On the structure relaxed from parallel spins, rougher runs with fewer k-points give the states these energies in meV per Gd, by the share of Gd–Gd pairs that are opposed: this order (all at 4.36 Å, half at 7.32 Å and half at 10.00 Å), −1.9; none at 4.36 Å, all at 7.32 Å and none at 10.00 Å, −0.2; none at 4.36 Å, half at 7.32 Å and all at 10.00 Å, −0.2; none at 4.36 Å, all at 7.32 Å and all at 10.00 Å, −0.1; parallel, 0. With the full k-points, and relaxed only where that promised a gain, this state lies 1.9 meV per Gd below parallel spins. Relaxing this order promised next to no gain, so its structure is the one to which the parallel start relaxed. The list leaves out further states, from −0.1 up.", "Band gap (revPBE): 1.26 eV, direct. That is in the zone of the magnetic cell, which is twice as large as the crystal's primitive cell and folds its bands."]}, "run_times": {"this_calculation": ["revPBE single point, 9 runs (spin-polarised): from 17 s (18 atoms, 10 k-points, light settings) to 36 s (36 atoms, 10 k-points, light settings) on 4 vCPUs, summing to 4.0 min.", "revPBE single point, 4 runs (spin-polarised): from 16 s (36 atoms, 12 k-points, light settings) to 2.3 min (36 atoms, 40 k-points) on 16 vCPUs, summing to 3.7 min.", "revPBE relaxation (18 atoms, 20 k-points, spin-polarised, 8 steps): 37 s on 16 vCPUs (Intel Xeon).", "revPBE single point with band energies, 2 runs (36 atoms, 40 k-points, spin-polarised): 62 s (bands at 5 k-points) and 2.4 min (bands at 34 k-points) on 16 vCPUs.", "Together these used 2.3 vCPU-hours."]}}